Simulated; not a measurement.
{"formula": "BaTeSe2", "space_group": "Pm", "property": "Seebeck coefficient against doping and temperature", "of": {"carriers": "holes"}, "method": {"name": "Boltzmann equation at a constant relaxation time, on r²SCAN's bands with spin–orbit coupling and without rVV10", "program": "The DFT code and BoltzTraP2 26.3.1", "known_error": "In our tests on six undoped semimetals at 300 K, it had the wrong sign in four, and missed the measured coefficients by 9 to 177 μV/K. In later tests with the DFT code on ScAs and WSi₂, whose bands overlap by over 1 eV, it had the right signs, and missed their small coefficients by up to 7 μV/K. Our only test on a doped crystal whose bands overlap by over 0.1 eV in r²SCAN was Cu₃SbSe₄, which is really a semiconductor, and there it missed measured coefficients by up to 340 μV/K."}, "notes": ["BoltzTraP2 interpolated the bands from 590 k-points that symmetry leaves distinct, and misses further points near the edges by about 18 meV.", "Each mass is that of one parabolic band with as many holes and the same conductivity or Seebeck coefficient. Those are of the holes alone, and count the undoped crystal's own among them.", "While one sign of carrier conducts, the coefficient depends on how the relaxation time changes with energy, and not on its length. The second set of values has scattering in proportion to the density of states, which in doped crystals missed measurements by more, nearly always falling short, and sometimes had the wrong sign. Among undoped semimetals it had the measured sign in CoSi, NbP, NbAs, TaAs and ScAs, but on r²SCAN's bands not in Fe₂VAl.", "Doping only moves the Fermi level in the static crystal's bands, which is crude at 10²¹ per cm³. Phonon drag and polarons are left out, and whether the crystal can be so doped or so heated isn't calculated."], "caution": "Some of these results are doubtful; see the notes after them.", "structure": {"cell": {"a": 4.281, "b": 5.394, "c": 5.427, "beta": 90.31}, "sites": [["Ba", "1a", 0, 0, 0], ["Te", "1b", 0.3476, 0.5, 0.5375], ["Se", "1a", 0.5024, 0, 0.5003], ["Se", "1b", 0.5079, 0.5, 0.0059]], "relaxed_in": "r²SCAN+rVV10", "starting_structure": "a calculated one from the Alexandria database"}, "values": {"seebeck_coefficient_microvolt_per_K": null}, "ground_state": {"method": "r²SCAN+rVV10", "program": "dft", "energy_above_hull_meV_per_atom": 19, "magnetic_order": "none"}, "notes_on_the_results": {"notes": ["The interpolation misses further points near the edges by about 18 meV and puts a band edge 52 meV beyond every calculated level, which is more than our check allows. So the figures are only a guide, and aren't counted as this crystal's values.", "The undoped crystal's own electrons and holes change the coefficient by 10 μV/K or more up to 10²⁰ per cm³ at 300 K, up to 10²⁰ at 600 K and up to 10²⁰ at 900 K, and the second set's often at heavier doping and lower temperature too. Those values, of which some even have their sign reversed, hang on the overlap, and on giving electrons and holes the same relaxation time. r²SCAN can close a real gap.", "The bands have an overlap of 0.22 eV, against an overlap of 0.28 eV without spin–orbit coupling. A narrow gap or an overlap can change much with the method, and these results with it.", "Within 0.3 eV of their top, the valence bands have maxima at a point near k = (0.04, 0.5, 0.06) (2 valleys, in one spin–orbit branch), at a point near k = (0.04, 0.5, −0.04) (2 valleys, in one spin–orbit branch, 0.01 eV lower), at a point near k = (0.11, 0.5, 0.04) (2 valleys, in one spin–orbit branch, 0.08 eV lower), at a point near k = (0.11, 0.5, −0.03) (2 valleys, in one spin–orbit branch, 0.09 eV lower) and further off at other points. Here k is in the reciprocal axes of the conventional cell. Valleys with a barrier of under 15 meV between them count as one. Where the coupling parts the spins, a valley that is named for a point may lie beside it.", "If the real crystal has a gap, even HSE06 may leave it too narrow or closed, since the structure was relaxed without one, which can move the bonds that set it.", "The undoped values hang on the overlap, and the coefficient above all on the assumption that electrons and holes have the same relaxation time.", "The values without an axis are for grains of all orientations side by side. In so low a symmetry the axes are the conductivity's principal ones, which are found anew at each doping and temperature. It can conduct under 5% as well along the third as it does at best, so the coefficient there is of little use, and a few carriers of the other sign can set it.", "The highest power factor is sought among the dopings of 10¹⁷ to 10²¹ per cm³ that give the coefficient the carriers' own sign, and leave the Fermi level within 0.5 eV of the overlap. At 300, 600 and 900 K its coefficient is under 100 μV/K in size, so the carriers' own conduction of heat would leave a poor thermoelectric."]}, "run_times": {"this_property": ["r²SCAN single point (4 atoms, 72 k-points): 10 s on 4 vCPUs (Intel Xeon).", "r²SCAN single point (4 atoms, 1,680 k-points): 15 s on 16 vCPUs (AMD EPYC).", "r²SCAN single point with band energies, 2 runs (4 atoms, 350 k-points): 14 s (bands at 491 k-points) and 38 s (bands at 1,653 k-points) on 16 vCPUs (Intel Xeon).", "r²SCAN single point with band energies, 2 runs (4 atoms, 350 k-points): 33 s (bands at 69 k-points) and 34 s (bands at 40 k-points) on 4 vCPUs (Intel Xeon).", "r²SCAN+SOC single point with band energies, 3 runs (4 atoms, 400 k-points): from 40 s (bands at 93 k-points) to 69 s (bands at 268 k-points) on 16 vCPUs (Intel Xeon), summing to 2.6 min.", "BoltzTraP2, band interpolation and Boltzmann transport (4 atoms, 8 bands, 590 irreducible k-points): 8 s on 4 vCPUs (AMD EPYC).", "BoltzTraP2, band interpolation and search for valleys (4 atoms, 8 bands, 590 irreducible k-points): 6 s on 4 vCPUs (AMD EPYC).", "Together these used 66 vCPU-minutes."]}}